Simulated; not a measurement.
{"material": "amorphous Al₅₃Sr₃₇P₁₀ oxide", "family": "silicate glasses and oxynitrides", "design": {"base": "Al", "second": "Sr", "second_percent": 37, "third": "P", "third_percent": 10, "fourth": null, "fourth_percent": 0, "nitrogen": 0}, "nominal_atomic_percent": {"Al": 21.95, "O": 58.59, "P": 4.14, "Sr": 15.32}, "method": "One cell of this glass, which learned potentials quenched from the melt and DFT then relaxed. One cell's values scatter about the glass's. Springs kept the hot anions from pairing. So fast a quench leaves more disorder than a real glass has, and the composition may really crystallise or unmix. VASP then calculated the cells in r²SCAN+rVV10 at one k-point, without spin. A cell counts as relaxed if no force is over 0.15 eV/Å. A learned potential proposes how the ions follow a strain or a field, and directions in which it slides are pinned. That can leave one cell's modulus a fifth too high. The moduli are Voigt's averages, an upper bound. Neighbours are counted within 1.32 times the cation's usual distance to its three nearest anions, and their means are over the cations. The mean bond length averages each kind of bond's median. The formation energy is from the elements' crystals and molecules, whose runs had their own cutoff and k-meshes, with no correction. The electrons' responses are plain r²SCAN's. The spectrum is of independent electrons on a finer mesh, with the empty bands raised by HSE06's shift. Tauc's line is fitted where α is 30,000 to 200,000 per cm, and no gap is given where it ends well below the cells' lowest transitions. The index is at 633 nm, from ε∞ in a finite field, with that spectrum's dispersion.", "check_against_measurements": {"summary": "Against measurements on dense films and bulk glasses of oxides and oxynitrides, this method's mean error, and its root-mean-square error in a change, were: density 1% low and 5% (45 cases); Young's modulus 18% low and 21% (29 cases); index 1% high and 3% (34 cases); dielectric constant κ 3% low and 37% (76 cases); Tauc gap 13% low and 23% (31 cases, and 1 with no value). Over amorphous materials of all sorts, they were 1% high and 2% for 50 bond lengths, and 1% high and 13% for 53 coordination numbers. No formation energy or thermal conductivity was compared.", "properties": {"density": {"bar": "met", "least_change_taken_as_resolved": "12%"}, "Young's modulus": {"bar": "missed, with an error in a change of 21% (23% among films), against a bar of 11% and 64% for predicting no change", "least_change_taken_as_resolved": "26%"}, "refractive index": {"bar": "missed, with an error in a change of 4.1% among films, against a bar of 3.5% and 19% for predicting no change", "least_change_taken_as_resolved": "7%"}, "dielectric constant κ": {"bar": "missed, with an error in a change of 37% (45% among films), against a bar of 15% and 90% for predicting no change", "least_change_taken_as_resolved": "57%"}, "Tauc gap": {"bar": "missed, with an error in a change of 23%, against a bar of 9% and 39% for predicting no change", "least_change_taken_as_resolved": "26%"}, "mean bond length": {"bar": "missed, with an error in a change of 2.7% among films, against a bar of 2% and 22% for predicting no change", "least_change_taken_as_resolved": "4%"}, "mean coordination number": {"bar": "missed, with an error in a change of 13% (15% among films), against a bar of 10% and 69% for predicting no change", "least_change_taken_as_resolved": "17%"}}}, "atoms_in_the_cell": {"Al": 22, "O": 58, "P": 4, "Sr": 15}, "density_g_per_cm3": 3.566, "youngs_modulus_gpa": 89.182, "mean_coordination": 5.195, "mean_bond_length_angstrom": 2.152, "formation_energy_ev_per_atom": -3.208, "static_dielectric_constant": 9.255, "refractive_index": 1.662, "tauc_gap_ev": 5.313, "bulk_modulus_gpa": 69.169, "shear_modulus_gpa": 34.698, "electronic_dielectric_constant": 2.714, "hse06_gap_between_levels_at_gamma_ev": 5.097, "failures": [], "structure_from_the_learned_potential": {"cubic_cell_side_angstrom": 11.127, "positions_angstrom": {"Al": [[10.743, 6.03, 3.102], [5.892, 5.45, 9.243], [3.195, 10.273, 2.776], [9.389, 0.782, 9.701], [7.513, 1.267, 1.793], [1.013, 3.63, 1.151], [8.223, 3.931, 9.789], [6.167, 3.002, 3.674], [3.305, 4.769, 11.022], [6.314, 9.761, 1.965], [4.716, 0.716, 4.076], [5.238, 7.899, 3.875], [5.916, 8.01, 7.102], [5.371, 5.505, 4.865], [8.995, 9.822, 0.372], [10.268, 1.512, 1.355], [10.824, 10.952, 7.359], [5.242, 11.022, 6.767], [7.727, 10.011, 8.018], [5.932, 3.308, 0.781], [3.471, 2.202, 1.89], [6.712, 8.411, 10.42]], "O": [[10.48, 9.001, 1.189], [4.935, 9.352, 6.397], [3.642, 8.624, 3.559], [1.62, 4.337, 10.76], [5.204, 6.235, 3.213], [2.346, 2.604, 7.525], [0.381, 2.217, 0.391], [6.157, 9.074, 8.901], [6.731, 4.217, 10.706], [7.697, 8.432, 7.086], [5.649, 9.303, 0.41], [6.613, 3.938, 2.265], [0.677, 9.486, 7.722], [6.13, 1.574, 0.792], [6.583, 0.236, 7.81], [10.583, 1.519, 3.056], [6.709, 8.487, 3.083], [4.188, 5.025, 9.57], [5.292, 6.589, 7.923], [3.034, 1.255, 9.59], [9.568, 5.918, 6.129], [0.388, 0.288, 5.856], [6.426, 4.082, 5.013], [9.122, 10.69, 7.051], [0.61, 7.403, 2.562], [10.927, 0.761, 8.84], [10.4, 9.178, 3.72], [1.656, 8.826, 9.984], [8.282, 8.252, 0.028], [10.014, 0.176, 0.2], [7.395, 1.692, 3.522], [3.047, 0.18, 4.258], [3.728, 5.159, 5.206], [2.326, 7.658, 7.884], [4.161, 3.419, 0.739], [4.792, 2.384, 8.219], [5.952, 7.155, 5.398], [8.377, 10.444, 9.714], [5.62, 0.999, 5.485], [4.596, 2.294, 3.292], [6.218, 6.751, 10.43], [11.114, 4.823, 1.914], [1.412, 9.767, 2.392], [3.602, 0.362, 7.364], [0.412, 5.59, 4.628], [3.089, 0.515, 1.507], [11.114, 7.366, 8.868], [7.317, 4.697, 8.392], [7.857, 10.633, 1.625], [9.045, 6.152, 3.114], [8.635, 2.294, 9.279], [2.127, 3.198, 2.426], [0.546, 4.854, 7.062], [8.747, 2.322, 1.179], [3.027, 6.296, 0.685], [10.278, 3.568, 5.412], [9.654, 4.9, 10.007], [5.127, 10.675, 2.847]], "P": [[0.146, 8.908, 2.501], [1.146, 8.313, 8.618], [3.412, 1.723, 8.175], [10.743, 4.968, 5.864]], "Sr": [[0.259, 3.226, 9.022], [9.405, 0.157, 4.585], [2.804, 5.968, 3.091], [7.098, 6.278, 1.562], [8.413, 7.719, 4.823], [9.038, 3.639, 3.236], [3.919, 7.654, 10.001], [8.898, 6.604, 8.36], [2.455, 9.625, 5.904], [5.46, 0.312, 10.035], [0.249, 6.484, 11.124], [1.405, 0.015, 10.879], [6.933, 2.633, 7.071], [1.36, 2.103, 4.697], [3.043, 5.21, 7.38]]}}, "structure_relaxed_by_dft": {"cubic_cell_side_angstrom": 11.129, "positions_angstrom": {"Al": [[10.755, 6.04, 3.121], [5.905, 5.432, 9.238], [3.207, 10.271, 2.762], [9.403, 0.764, 9.701], [7.516, 1.255, 1.783], [1.018, 3.625, 1.162], [8.237, 3.93, 9.776], [6.172, 3.013, 3.656], [3.309, 4.761, 11.021], [6.327, 9.752, 1.976], [4.726, 0.712, 4.083], [5.229, 7.888, 3.874], [5.905, 8.021, 7.119], [5.374, 5.504, 4.89], [9.007, 9.811, 0.377], [10.275, 1.508, 1.359], [10.822, 10.955, 7.362], [5.22, 11.028, 6.792], [7.708, 10.038, 8.044], [5.938, 3.289, 0.747], [3.488, 2.193, 1.882], [6.713, 8.401, 10.432]], "O": [[10.501, 8.983, 1.174], [4.905, 9.357, 6.431], [3.64, 8.623, 3.551], [1.616, 4.345, 10.775], [5.204, 6.219, 3.229], [2.283, 2.591, 7.462], [0.385, 2.217, 0.393], [6.146, 9.06, 8.916], [6.721, 4.196, 10.662], [7.685, 8.467, 7.09], [5.649, 9.291, 0.425], [6.614, 3.929, 2.232], [0.65, 9.463, 7.68], [6.142, 1.553, 0.759], [6.532, 0.249, 7.876], [10.594, 1.54, 3.06], [6.706, 8.465, 3.08], [4.192, 5.027, 9.573], [5.308, 6.577, 7.923], [3.001, 1.329, 9.565], [9.586, 5.956, 6.16], [0.385, 0.293, 5.856], [6.442, 4.087, 5.0], [9.101, 10.748, 7.091], [0.623, 7.408, 2.572], [10.955, 0.729, 8.862], [10.428, 9.21, 3.699], [1.711, 8.879, 9.927], [8.285, 8.243, 0.04], [10.022, 0.168, 0.212], [7.394, 1.698, 3.509], [3.049, 0.185, 4.238], [3.729, 5.126, 5.216], [2.304, 7.637, 7.855], [4.169, 3.407, 0.727], [4.727, 2.456, 8.13], [5.937, 7.169, 5.409], [8.39, 10.426, 9.73], [5.621, 0.983, 5.502], [4.609, 2.284, 3.284], [6.237, 6.735, 10.426], [0.004, 4.817, 1.946], [1.431, 9.767, 2.354], [3.576, 0.371, 7.375], [0.414, 5.602, 4.653], [3.133, 0.502, 1.473], [11.122, 7.395, 8.914], [7.342, 4.696, 8.373], [7.869, 10.62, 1.638], [9.054, 6.162, 3.132], [8.696, 2.302, 9.273], [2.148, 3.191, 2.424], [0.544, 4.864, 7.083], [8.754, 2.313, 1.177], [3.039, 6.293, 0.682], [10.261, 3.599, 5.433], [9.654, 4.92, 10.03], [5.146, 10.673, 2.856]], "P": [[0.167, 8.912, 2.485], [1.15, 8.324, 8.598], [3.371, 1.754, 8.134], [10.742, 4.99, 5.891]], "Sr": [[0.256, 3.216, 9.037], [9.416, 0.177, 4.597], [2.815, 5.917, 3.081], [7.099, 6.275, 1.577], [8.402, 7.728, 4.84], [9.046, 3.64, 3.237], [3.924, 7.634, 9.979], [8.894, 6.638, 8.389], [2.431, 9.617, 5.874], [5.324, 0.258, 10.077], [0.241, 6.479, 0.012], [1.417, 0.018, 10.874], [6.929, 2.624, 7.072], [1.37, 2.126, 4.72], [3.041, 5.177, 7.391]]}}, "run_times": ["melt and quench on the learned potential PET-MAD-S 1.6 (with VASP's single points, to correct its pressure), 6 runs (99 to 101 atoms): 6,734 to 7,414 s each on 4 vCPUs (AMD EPYC).", "r²SCAN+rVV10 relaxation in VASP, 6 runs (99 to 101 atoms): 300 to 1,553 s each on 16 vCPUs (AMD EPYC, Intel Xeon).", "r²SCAN response to a field in VASP, 4 runs (99 to 101 atoms): 1,375 to 2,924 s each on 16 vCPUs (AMD EPYC).", "r²SCAN+rVV10 force constants in VASP, 4 runs (99 to 101 atoms): 427 to 666 s each on 16 vCPUs (AMD EPYC, Intel Xeon).", "r²SCAN+rVV10 elastic constants in VASP, 6 runs (99 to 101 atoms): 693 to 1,138 s each on 16 vCPUs (AMD EPYC, Intel Xeon).", "HSE06 levels in VASP, 4 runs (99 to 101 atoms): 210 to 319 s each on 16 vCPUs (AMD EPYC, Intel Xeon).", "r²SCAN optical spectrum in VASP, 4 runs (99 to 101 atoms): 610 to 845 s each on 16 vCPUs (AMD EPYC, Intel Xeon)."]}